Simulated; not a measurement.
{"formula": "Y3Ni2Ge7", "space_group": "Cmmm", "property": "Bader charges", "method": {"name": "r²SCAN, with Bader's analysis of the density", "program": "our DFT code", "known_error": "In our tests on over 100 crystals, our DFT code's and VASP's mean charges of an element differed by 0.01 e in the median, and by about 0.3 e at most, in perchlorates, where our DFT code's match a calculation with all the electrons."}, "notes": ["Sites are numbered by element in the order of the structure's list, and are given only where an element's atoms differ by 0.05 e or more.", "A Bader charge is not an oxidation state: in a salt it's usually smaller, and in an alloy it also counts how the atoms share the space.", "Our own script averages the atoms' charges, and gives any maximum of the density on a bond between two like atoms of a non-metal or metalloid to those atoms.", "Electrons between the atoms, as in an electride, count as an atom's unless the density has a maximum there."], "structure": {"cell": {"a": 4.171, "b": 25.093, "c": 4.194}, "sites": [["Y", "2a", 0, 0, 0], ["Y", "4j", 0, 0.3158, 0.5], ["Ni", "4i", 0, 0.1297, 0], ["Ge", "2c", 0.5, 0, 0.5], ["Ge", "4i", 0, 0.2215, 0], ["Ge", "4i", 0, 0.4114, 0], ["Ge", "4j", 0, 0.0884, 0.5]], "relaxed_in": "r²SCAN", "starting_structure": "a calculated one from the Alexandria database"}, "values": {"mean_charges_e": {"Y": 1.66, "Ni": -0.52, "Ge": -0.56}, "charges_of_unlike_sites_e": {"Ge1": -0.54, "Ge2": -0.92, "Ge3": -0.39, "Ge4": -0.4}, "mean_basin_volumes_Å3": {"Y": 15.5, "Ni": 14.2, "Ge": 20.7}}, "ground_state": {"method": "r²SCAN", "program": "our DFT code", "energy_above_hull_meV_per_atom": 42, "magnetic_order": "none"}, "run_times": {"this_property": ["Our DFT code, r²SCAN single point with Bader charges (12 atoms, 480 k-points): 14 s on 16 vCPUs (AMD EPYC)."]}}